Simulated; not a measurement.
{"formula": "Ca2InVO6", "space_group": "P2_1/c", "property": "Seebeck coefficient against doping and temperature", "of": {"carriers": "electrons"}, "method": {"name": "Boltzmann equation at a constant relaxation time, on r²SCAN's bands with spin–orbit coupling", "program": "The DFT code and BoltzTraP2 26.3.1", "known_error": "In our only tests with gaps over 1 eV in r²SCAN, on three oxides and TiCoSb, whose gaps reach 2.2 eV, it fell short of all 14 measured coefficients, typically by a third."}, "notes": ["BoltzTraP2 interpolated the bands from 173 k-points that symmetry leaves distinct, and misses further points near the edges by about 3 meV.", "Each mass is that of one parabolic band with as many electrons and the same conductivity or Seebeck coefficient.", "The values without an axis are for grains of all orientations side by side. In so low a symmetry the axes are the conductivity's principal ones, which are found anew at each doping and temperature.", "While one sign of carrier conducts, the coefficient depends on how the relaxation time changes with energy, and not on its length. The second set of values has scattering in proportion to the density of states, which in doped crystals missed measurements by more, nearly always falling short, and sometimes had the wrong sign.", "Doping only moves the Fermi level in the static crystal's bands, which is crude at 10²¹ per cm³. Phonon drag and polarons are left out, and whether the crystal can be so doped or so heated isn't calculated.", "The remaining notes are on the crystal's structure and ground state.", "In our tests on thirteen oxides of pentavalent V, the gap in r²SCAN was from 13% narrower than the measured one to 30% wider, and more often wider."], "caution": "Some of these results are doubtful; see the notes after them.", "values": {"net_doping_per_cm3": [1e+18, 1e+19, 1e+20, 1e+21], "seebeck_coefficient_microvolt_per_K": {"300 K": [-659, -462, -276, -137], "600 K": [-812, -614, -417, -231], "900 K": [-870, -672, -474, -278]}, "seebeck_coefficient_with_scattering_by_density_of_states_microvolt_per_K": {"300 K": [-540, -343, -156, -9], "600 K": [-693, -495, -298, -112], "900 K": [-771, -573, -375, -182]}, "seebeck_coefficient_by_axis_microvolt_per_K": {"best conducting": {"300 K": [-650, -453, -266, -125], "600 K": [-803, -605, -408, -223], "900 K": [-864, -665, -467, -273]}, "second": {"300 K": [-664, -468, -282, -138], "600 K": [-806, -608, -411, -223], "900 K": [-861, -662, -464, -269]}, "third": {"300 K": [-671, -474, -291, -168], "600 K": [-845, -647, -450, -264], "900 K": [-898, -700, -502, -306]}}, "conductivity_over_relaxation_time_1e18_per_ohm_m_s": {"300 K": [0.0085, 0.085, 0.79, 5.2], "600 K": [0.0034, 0.034, 0.33, 2.9], "900 K": [0.0021, 0.021, 0.21, 1.9]}, "conductivity_over_relaxation_time_by_axis_1e18_per_ohm_m_s": {"best conducting": {"300 K": [0.012, 0.12, 1.1, 6.8], "600 K": [0.0043, 0.043, 0.42, 3.6], "900 K": [0.0026, 0.026, 0.26, 2.4]}, "second": {"300 K": [0.0099, 0.098, 0.92, 6.4], "600 K": [0.0039, 0.039, 0.38, 3.4], "900 K": [0.0023, 0.023, 0.23, 2.2]}, "third": {"300 K": [0.0038, 0.037, 0.35, 2.4], "600 K": [0.0018, 0.018, 0.18, 1.7], "900 K": [0.0013, 0.013, 0.13, 1.3]}}, "fermi_level_above_the_conduction_band_bottom_eV": {"300 K": [-0.13, -0.07, -0.01, 0.07], "600 K": [-0.36, -0.24, -0.12, 0.0], "900 K": [-0.62, -0.44, -0.26, -0.08]}, "conductivity_mass_in_electron_masses": {"300 K": [3.3, 3.3, 3.6, 5.4], "600 K": [8.4, 8.4, 8.5, 9.8], "900 K": [14, 14, 14, 15]}, "seebeck_mass_in_electron_masses": {"300 K": [3.6, 3.6, 3.9, 5.4], "600 K": [5.9, 5.9, 5.9, 6.2], "900 K": [6.1, 6.1, 6.2, 6.2]}, "highest_power_factor_over_relaxation_time_1e10_W_per_m_K2_s": {"300 K": 9.8, "600 K": 15, "900 K": 15}, "doping_at_that_power_factor_per_cm3": {"300 K": 1e+21, "600 K": 1e+21, "900 K": 1e+21}, "seebeck_coefficient_at_that_power_factor_microvolt_per_K": {"300 K": -137, "600 K": -231, "900 K": -278}, "gap_of_these_bands_eV": 2.3}, "structure": {"cell": {"a": 5.404, "b": 5.593, "c": 9.45, "beta": 125.08}, "sites": [["Ca", "4e", 0.2346, 0.0553, 0.7485], ["In", "2a", 0, 0, 0], ["V", "2d", 0.5, 0, 0.5], ["O", "4e", 0.172, 0.1861, 0.4534], ["O", "4e", 0.2641, 0.7207, 0.446], ["O", "4e", 0.3634, 0.0323, 0.2677]], "relaxed_in": "r²SCAN", "starting_structure": "a guess, made by putting other elements into a known structure and scaling its cell"}, "ground_state": {"method": "r²SCAN", "program": "dft", "energy_above_hull_meV_per_atom": 89, "magnetic_order": "none"}, "notes_on_the_results": {"notes": ["The bands have a gap of 2.30 eV, against a gap of 2.30 eV without spin–orbit coupling.", "Within 0.3 eV of their bottom, the conduction bands have minima at Γ (one valley), at the zone-boundary point k = (0.5, 0, −1) (one valley, 0.04 eV higher), at the zone-boundary point k = (0.5, 0.5, −0.5) (one valley, 0.10 eV higher), at the zone-boundary point k = (0.5, 0, −1) (one valley, 0.12 eV higher) and further off at other points. Here k is in the reciprocal axes of the conventional cell. Valleys with a barrier of under 15 meV between them count as one.", "The highest power factor is sought among the dopings of 10¹⁷ to 10²¹ per cm³ that give the coefficient the carriers' own sign, and leave the Fermi level within 0.5 eV of the gap. At 300, 600 and 900 K it is still rising at one of those limits."]}, "run_times": {"this_property": ["r²SCAN+SOC single point with band energies, 3 runs (20 atoms, 36 k-points): from 17 s (bands at 5 k-points) to 83 s (bands at 149 k-points) on 16 vCPUs (Intel Xeon), summing to 2.4 min.", "BoltzTraP2, band interpolation and Boltzmann transport (20 atoms, 21 bands, 173 irreducible k-points): 10 s on 4 vCPUs (Intel Xeon).", "BoltzTraP2, band interpolation and search for valleys (20 atoms, 21 bands, 173 irreducible k-points): 4 s on 4 vCPUs (Intel Xeon).", "Together these used 39 vCPU-minutes."]}}